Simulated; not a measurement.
{"material": "amorphous SiO₂/largely crystalline HfO₂ with an oxide layer of 50% Ba and 50% Ca", "family": "dipole layers between amorphous silica and largely crystalline hafnia", "design": {"dopant": "Ca", "codopant": "Ba", "share": 50}, "added_cations_1e14_per_cm2": {"Ba": 3.63, "Ca": 3.63}, "method": "Learned potentials made this structure. NEP89 quenched the two films, and PET-MAD relaxed them, and then, with every mass set to 25 u, melted the middle of the stack at 5000 K, held it at 3200 K for 4.5 ps, cooled it to 1400 K in 9 ps and then to 100 K, and relaxed it. r²SCAN at 500 eV (PAW, Γ point, dipole correction) then relaxed it for up to 12 steps, towards 0.12 eV/Å. Atoms tagged 0 stayed where the potentials put them, and those tagged 2 moved as one body. The undoped stacks' and crystalline oxides' values were calculated beforehand in the DFT code, with the same PAW files. A threshold shift is the vacuum step of a blank, which is the same stack with a layer of HfO₂, less this stack's.", "check_against_measurements": "This method missed its check: for six elements, differences between mean shifts were 0.32 V off, where 0.25 was allowed and predicting no change gives 0.44. That supports a large change's direction, and not its size. The other quantities are unchecked. No measured shift was compared for Ba. No measured shift was compared for Ca.", "limits": "There is no silicon channel, gate metal or fixed charge, and the layer was put at the interface by hand. The potentials have no explicit long-range electrostatics. PET-MAD's energies favour large dipoles more than r²SCAN's do, so it probably exaggerates differences between layers. The slab's free faces can set its gap. The melt's height is fixed by an assumed volume for each oxide, which the added thickness mostly repeats.", "note": "This is one small glass. Its step scatters from glass to glass by 0.6 to 1.2 V, depending on the layer, so only the mean of many is a prediction. A state's shares are as the DFT code divides it among the atoms, and another division would give other shares.", "zero_of_the_shifts": "The blank only adds HfO₂ to HfO₂, which should shift nothing, yet its vacuum step lies 0.26 ± 0.05 V from that of the stack with no layer, for an unknown cause. So the zero of these shifts is unsure by about that much, and those from the blank were mostly more negative than the measured ones.", "threshold_shift_of_all_cells_V": {"mean": -1.093, "standard_error": 0.077, "cells": 128, "mean_from_the_stack_with_no_layer": -0.828}, "r2SCAN": {"vacuum_step_hafnia_less_silica_eV": -0.447, "slab_gap_eV": 4.182, "highest_filled_state_shares": {"Si": 0.0, "O": 0.94, "Hf": 0.05, "Ba": 0.0, "Ca": 0.01}, "lowest_empty_state_shares": {"Si": 0.36, "O": 0.6, "Hf": 0.01, "Ba": 0.01, "Ca": 0.02}, "threshold_shift_V": -0.82, "largest_force_left_eV_per_angstrom": 0.428, "dopants": {"Ba": {"effective_coordination_number": 6.75, "oxygen_bond_angstrom": 2.755, "share_of_its_oxygens_on_Si": 0.77, "share_of_its_oxygens_on_Hf": 0.5}, "Ca": {"effective_coordination_number": 5.11, "oxygen_bond_angstrom": 2.329, "share_of_its_oxygens_on_Si": 0.65, "share_of_its_oxygens_on_Hf": 0.55}}, "Si_O_Si_bridges": 38, "oxygens_on_one_Si": 19, "O_O_bonds": 0}, "structure_from_the_learned_potentials": {"cell_angstrom": [10.5, 10.5, 29.0], "elements": "Si O Si O O O O O O Si O O Si O O O Si O O O Si O O O Si O O O O O Si O Si Si Si Si Si Si O O O O O Si Si O O O Si O O Si O Si Si O O Si O Si O O O O Si O O O O O Si O O O O Hf O O O O Hf O O Hf O Hf Hf O O O O O Hf O Hf O Hf O Hf Hf Hf O Hf O Hf O Hf O Hf O O Hf O O Hf O Hf O O O O O O Hf Hf Hf Hf O O O O Hf O O O O O O O O O Hf O O Ba Ba O O Ba O Ba O O O O Ca Ca Ca O Ca", "tags": "1101011001111011100000001111101011110001110010010010100110011011100100011222211212221212111121121112121222112221121122111211122112222222111122121111111111111111", "positions_angstrom": [[10.246, 2.879, 15.279], [9.713, 0.251, 11.481], [9.562, 9.841, 6.501], [0.684, 7.357, 13.549], [8.583, 8.67, 5.893], [1.585, 1.231, 11.994], [0.526, 10.044, 13.765], [3.155, 3.699, 8.057], [9.185, 4.072, 5.797], [3.242, 5.742, 11.483], [3.735, 0.476, 9.71], [1.14, 8.993, 11.441], [6.798, 8.486, 9.636], [2.905, 9.26, 7.789], [5.167, 8.712, 9.273], [3.553, 4.316, 12.161], [3.955, 9.697, 8.918], [1.441, 1.63, 7.492], [7.373, 2.01, 5.976], [2.531, 6.176, 7.506], [7.741, 3.559, 6.428], [5.068, 5.57, 7.786], [2.299, 7.861, 5.566], [6.284, 1.317, 8.248], [0.706, 10.426, 12.17], [1.438, 3.02, 9.798], [9.72, 7.243, 11.325], [8.98, 2.147, 14.487], [7.984, 7.527, 13.31], [8.574, 0.166, 7.518], [6.841, 7.337, 14.527], [7.752, 3.458, 8.083], [4.138, 7.822, 13.591], [6.911, 2.54, 9.203], [7.36, 1.796, 14.0], [8.166, 0.543, 11.143], [7.122, 0.737, 6.991], [2.515, 6.272, 5.889], [0.587, 4.054, 7.512], [3.23, 9.085, 13.263], [7.515, 0.926, 12.589], [3.639, 5.67, 9.9], [2.121, 0.061, 5.588], [1.067, 1.28, 5.923], [8.24, 6.796, 11.828], [4.037, 5.784, 5.412], [10.129, 0.573, 5.589], [1.704, 6.298, 11.454], [3.575, 5.255, 8.341], [0.416, 9.106, 7.013], [5.822, 3.196, 10.148], [7.108, 8.424, 6.592], [0.417, 3.904, 14.287], [5.492, 5.781, 6.226], [1.964, 9.177, 6.463], [7.405, 9.837, 10.326], [5.598, 8.363, 14.148], [1.657, 3.068, 8.228], [7.347, 8.009, 8.152], [2.334, 1.184, 16.346], [7.103, 7.32, 10.722], [6.373, 9.893, 6.433], [6.907, 0.804, 15.179], [9.802, 3.561, 16.712], [0.703, 7.507, 11.941], [0.985, 2.749, 5.214], [1.237, 5.369, 5.341], [8.101, 1.869, 10.176], [6.233, 7.219, 5.96], [6.572, 4.59, 5.9], [0.334, 4.105, 5.911], [8.18, 5.212, 11.945], [6.34, 5.832, 14.489], [2.208, 8.077, 21.965], [0.445, 3.144, 23.781], [3.957, 6.963, 22.252], [5.703, 5.557, 21.766], [0.437, 6.683, 20.116], [3.956, 6.549, 20.087], [7.462, 0.337, 23.717], [7.295, 2.494, 18.423], [3.953, 3.148, 23.779], [0.452, 0.335, 23.723], [3.951, 1.712, 22.254], [2.106, 1.192, 18.007], [0.457, 6.961, 22.259], [9.19, 5.517, 19.697], [7.449, 3.146, 23.776], [9.082, 1.466, 18.121], [3.884, 1.426, 20.054], [0.196, 4.16, 19.548], [2.207, 3.71, 18.116], [9.2, 4.296, 23.354], [9.188, 6.58, 18.015], [5.686, 5.316, 19.576], [2.196, 0.3, 21.769], [9.197, 10.475, 19.634], [3.634, 2.148, 16.265], [0.442, 2.641, 18.317], [2.199, 4.295, 23.354], [2.22, 10.377, 19.689], [5.701, 2.828, 21.959], [7.397, 7.91, 18.204], [3.95, 5.587, 23.72], [0.447, 1.71, 22.252], [3.964, 8.396, 23.78], [5.665, 10.375, 19.643], [0.45, 1.456, 20.021], [5.702, 4.297, 23.348], [7.457, 8.396, 23.778], [5.708, 8.08, 21.957], [1.772, 8.683, 14.703], [1.992, 6.464, 18.065], [9.2, 5.556, 21.773], [0.523, 7.957, 18.298], [5.658, 1.265, 18.101], [9.21, 9.548, 23.35], [9.211, 8.078, 21.965], [3.984, 9.39, 19.925], [7.656, 4.146, 19.479], [7.446, 6.701, 20.076], [0.462, 8.393, 23.786], [5.871, 6.518, 18.032], [3.97, 2.659, 18.444], [2.204, 5.282, 19.601], [7.453, 1.712, 22.248], [5.71, 9.545, 23.349], [5.648, 3.768, 17.964], [0.392, 9.384, 19.913], [5.705, 0.304, 21.766], [7.448, 5.589, 23.726], [7.457, 6.963, 22.253], [3.954, 0.337, 23.722], [2.198, 2.824, 21.969], [9.206, 0.303, 21.762], [2.194, 5.552, 21.77], [2.136, 9.104, 18.153], [3.984, 4.125, 19.831], [5.804, 9.183, 17.845], [9.189, 9.161, 18.025], [0.451, 5.585, 23.731], [2.209, 9.546, 23.354], [7.367, 1.446, 20.096], [9.199, 2.83, 21.96], [9.722, 6.028, 15.348], [4.346, 4.524, 15.139], [4.256, 6.779, 12.308], [7.44, 9.359, 19.808], [10.339, 3.412, 11.682], [3.336, 7.164, 14.875], [9.134, 10.034, 15.584], [7.555, 7.842, 15.914], [0.827, 1.726, 15.915], [0.526, 8.129, 16.203], [2.731, 10.267, 15.748], [3.928, 7.801, 18.209], [5.148, 10.413, 16.01], [3.281, 2.272, 10.908], [6.389, 3.028, 13.77], [6.094, 4.426, 12.053]]}, "structure_after_r2SCAN": {"cell_angstrom": [10.5, 10.5, 29.0], "elements": "Si O Si O O O O O O Si O O Si O O O Si O O O Si O O O Si O O O O O Si O Si Si Si Si Si Si O O O O O Si Si O O O Si O O Si O Si Si O O Si O Si O O O O Si O O O O O Si O O O O Hf O O O O Hf O O Hf O Hf Hf O O O O O Hf O Hf O Hf O Hf Hf Hf O Hf O Hf O Hf O Hf O O Hf O O Hf O Hf O O O O O O Hf Hf Hf Hf O O O O Hf O O O O O O O O O Hf O O Ba Ba O O Ba O Ba O O O O Ca Ca Ca O Ca", "tags": "1101011001111011100000001111101011110001110010010010100110011011100100011222211212221212111121121112121222112221121122111211122112222222111122121111111111111111", "positions_angstrom": [[9.695, 2.756, 14.745], [9.259, 0.179, 11.474], [9.562, 9.841, 6.501], [0.426, 7.087, 13.124], [8.583, 8.67, 5.893], [1.167, 1.067, 11.881], [0.026, 9.756, 13.519], [3.155, 3.699, 8.057], [9.185, 4.072, 5.797], [2.803, 5.647, 11.292], [3.727, 0.418, 9.825], [0.692, 8.938, 11.105], [6.604, 8.381, 9.554], [2.905, 9.26, 7.789], [5.018, 8.597, 9.16], [2.956, 4.239, 12.037], [3.86, 9.666, 8.979], [1.441, 1.63, 7.492], [7.373, 2.01, 5.976], [2.531, 6.176, 7.506], [7.741, 3.559, 6.428], [5.068, 5.57, 7.786], [2.299, 7.861, 5.566], [6.284, 1.317, 8.248], [0.28, 10.268, 11.995], [1.396, 2.98, 9.778], [9.359, 7.175, 10.967], [8.407, 2.216, 13.862], [7.591, 7.552, 12.966], [8.574, 0.166, 7.518], [6.287, 7.319, 13.998], [7.752, 3.458, 8.083], [3.606, 7.808, 13.346], [6.779, 2.598, 9.153], [6.774, 1.875, 13.719], [7.726, 0.46, 11.15], [7.122, 0.737, 6.991], [2.515, 6.272, 5.889], [0.587, 4.054, 7.512], [2.596, 8.94, 12.931], [6.903, 0.658, 12.557], [3.643, 5.626, 9.892], [2.121, 0.061, 5.588], [1.067, 1.28, 5.923], [7.952, 6.702, 11.584], [4.037, 5.784, 5.412], [10.129, 0.573, 5.589], [1.349, 6.266, 10.887], [3.575, 5.255, 8.341], [0.416, 9.106, 7.013], [5.664, 3.381, 9.916], [7.108, 8.424, 6.592], [0.008, 3.788, 13.872], [5.492, 5.781, 6.226], [1.964, 9.177, 6.463], [7.101, 9.731, 10.294], [5.113, 8.444, 13.66], [1.657, 3.068, 8.228], [7.347, 8.009, 8.152], [1.652, 1.014, 15.7], [6.745, 7.111, 10.537], [6.373, 9.893, 6.433], [6.361, 1.272, 15.206], [9.124, 3.356, 16.148], [0.367, 7.409, 11.548], [0.985, 2.749, 5.214], [1.237, 5.369, 5.341], [7.761, 1.86, 10.286], [6.233, 7.219, 5.96], [6.572, 4.59, 5.9], [0.334, 4.105, 5.911], [7.946, 5.143, 11.856], [5.752, 5.844, 13.839], [1.355, 7.667, 21.223], [-0.408, 2.733, 23.038], [3.104, 6.553, 21.51], [4.849, 5.147, 21.024], [-0.394, 6.307, 19.39], [3.131, 6.197, 19.306], [6.608, -0.074, 22.975], [6.462, 2.071, 17.484], [3.1, 2.737, 23.037], [-0.402, -0.076, 22.981], [3.097, 1.302, 21.512], [1.379, 0.936, 17.347], [-0.396, 6.55, 21.517], [8.347, 5.089, 18.961], [6.596, 2.736, 23.034], [8.342, 1.118, 17.382], [3.049, 1.037, 19.371], [-0.596, 3.789, 18.943], [1.395, 3.416, 17.466], [8.346, 3.886, 22.611], [8.373, 6.25, 17.343], [4.871, 4.959, 18.817], [1.342, -0.11, 21.026], [8.359, 10.153, 18.921], [2.868, 2.053, 15.589], [-0.347, 2.305, 17.7], [1.346, 3.885, 22.612], [1.403, 10.005, 18.939], [4.848, 2.418, 21.216], [6.592, 7.584, 17.552], [3.096, 5.177, 22.978], [-0.406, 1.3, 21.509], [3.11, 7.985, 23.038], [4.831, 10.017, 18.921], [-0.381, 1.058, 19.323], [4.849, 3.887, 22.606], [6.603, 7.986, 23.036], [4.854, 7.67, 21.215], [1.177, 8.417, 14.538], [1.146, 6.145, 17.321], [8.347, 5.146, 21.031], [-0.35, 7.606, 17.66], [4.742, 0.924, 17.402], [8.357, 9.138, 22.607], [8.357, 7.668, 21.223], [3.137, 9.01, 19.131], [6.899, 3.733, 18.54], [6.591, 6.268, 19.351], [-0.392, 7.983, 23.044], [5.052, 6.168, 17.26], [3.14, 2.338, 17.81], [1.385, 4.967, 18.877], [6.599, 1.302, 21.505], [4.856, 9.135, 22.607], [4.795, 3.443, 17.232], [-0.41, 9.019, 19.21], [4.851, -0.107, 21.024], [6.595, 5.178, 22.984], [6.604, 6.553, 21.511], [3.1, -0.074, 22.98], [1.345, 2.414, 21.226], [8.352, -0.107, 21.02], [1.34, 5.142, 21.028], [1.255, 8.796, 17.307], [3.184, 3.77, 19.185], [5.023, 8.88, 17.126], [8.355, 8.842, 17.377], [-0.402, 5.175, 22.988], [1.355, 9.136, 22.612], [6.541, 1.07, 19.264], [8.346, 2.42, 21.218], [8.948, 5.758, 14.733], [3.783, 4.448, 14.798], [3.733, 6.659, 12.199], [6.597, 8.975, 19.152], [10.0, 3.306, 11.364], [2.97, 7.225, 14.771], [8.428, 9.86, 15.002], [6.897, 7.698, 15.432], [0.12, 1.476, 15.29], [-0.43, 7.836, 15.572], [2.196, 10.115, 15.214], [3.118, 7.485, 17.392], [4.528, 10.275, 15.368], [2.969, 2.096, 11.096], [5.769, 3.001, 13.24], [5.68, 4.674, 11.737]]}, "run_times": ["melt and quench of 2 cells with the learned potential PET-MAD, 64 runs (160 atoms): 1,966 to 6,242 s each on 4 vCPUs (AMD EPYC, Intel Xeon).", "r²SCAN relaxation, 128 runs (160 atoms): 118 to 1,112 s each on 16 vCPUs (AMD EPYC, Intel Xeon).", "HSE06 single point, 4 runs (160 atoms): 519 to 1,405 s each on 16 vCPUs (AMD EPYC, Intel Xeon)."]}